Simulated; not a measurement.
{"formula": "Sr3Al2Sn2", "space_group": "Immm", "property": "Mössbauer parameters", "of": {"nucleus": "119Sn"}, "method": {"name": "r²SCAN", "program": "dft", "known_error": "In our tests its isomer shifts missed 27 measured ones by 0.12 mm/s on average, and its splittings were typically a quarter off, and too large for tin(II)."}, "notes": ["The parameters are for atoms at rest. The splitting has the sign of eQVzz, for the excited nucleus's tabulated quadrupole moment Q of −132 mb (Stone, IAEA, INDC(NDS)-0833, 2021).", "The isomer shift is against CaSnO₃ or SnO₂, from the density at the nucleus by a straight line that is fitted to measured shifts. How well it ranks similar crystals hasn't been tested.", "Spin–orbit coupling is left out, which can move the gradients at and beside Sn. In our tests it moved some heavy elements' by next to nothing, and Bi's in Bi₂Se₃ by over half."], "values": {"sites": {"Sn": {"isomer_shift_mm_per_s": 1.82, "quadrupole_splitting_mm_per_s": 0.43, "Vzz_1e21_V_per_m2": -4.99, "asymmetry": 0.47, "Vzz_axis": "along b"}}}, "structure": {"cell": {"a": 4.493, "b": 4.989, "c": 19.94}, "sites": [["Sr", "2a", 0, 0, 0], ["Sr", "4j", 0.5, 0, 0.1824], ["Al", "4i", 0, 0, 0.4367], ["Sn", "4j", 0.5, 0, 0.3592]], "relaxed_in": "r²SCAN", "starting_structure": "a measured one from the Crystallography Open Database"}, "ground_state": {"method": "r²SCAN", "program": "dft", "energy_above_hull_meV_per_atom": 0, "magnetic_order": "none"}, "notes_on_the_results": {"notes": ["By Löwdin's projections, Sn's valence shell holds 1.26 s and 3.16 p electrons, of which the p orbital along the axis of Vzz holds 1.16 electrons, and the two across it 1.00 each on average. These counts move charge from anions to cations, so they compare only between sites with like neighbours, and to about 0.03 electron. So small an imbalance says little about the gradient. In a few test crystals an s electron was worth about +3.6 mm/s of shift, and a p electron −0.4."]}, "run_times": {"this_property": ["r²SCAN single point with electric field gradients, 2 runs (7 atoms): 7 s (1,125 k-points) and 9 s (1,728 k-points) on 16 vCPUs (AMD EPYC).", "r²SCAN single point (7 atoms, 384 k-points): 16 s on 4 vCPUs (Intel Xeon).", "Together these used 5.3 vCPU-minutes."]}}